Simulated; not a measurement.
{"formula": "GdFeO3", "space_group": "Pnma", "property": "relaxed structure and ground state", "method": {"name": "revPBE+D3", "program": "dft", "in_general": "The crystal is relaxed with density functional theory in a plane-wave PAW code, using revPBE+D3, with spin. That is revPBE, a GGA functional, with the D3(BJ) correction for dispersion forces. DFT starts from a learned potential's guess (PET-MAD or PET-OMat) where that lies near the starting structure, and from the starting structure too where the guess goes far. A few collinear magnetic orders are tried wherever a moment survives, and the relaxation keeps the starting symmetry unless such an order lowers it. All this is at 0 K, for perfectly ordered crystals, without zero-point energy, spin–orbit coupling or a Hubbard U."}, "values": {"volume_Å3_per_atom": 11.5, "density_g_per_cm3": 7.54, "formation_energy_eV_per_atom": -2.381, "band_gap_eV": 0.67, "least_direct_gap_eV": 0.67, "magnetic_order": "antiferromagnetic", "net_spin_moment_μB_per_formula_unit": 0.0, "largest_atomic_spin_moment_μB": 6.78}, "structure": {"cell": {"a": 5.645, "b": 7.653, "c": 5.323}, "sites": [["Gd", "4c", 0.0678, 0.25, 0.4819], ["Fe", "4a", 0, 0, 0], ["O", "4c", 0.466, 0.25, 0.6053], ["O", "8d", 0.1966, 0.5541, 0.6946]], "relaxed_in": "revPBE+D3", "starting_structure": "a measured one from the Crystallography Open Database", "before_relaxation": {"space_group": "Pnma", "cell": {"a": 5.609, "b": 7.669, "c": 5.349}, "sites": [["Gd", "4c", 0.0629, 0.25, 0.4846], ["Fe", "4a", 0, 0, 0], ["O", "4c", 0.4569, 0.25, 0.6116], ["O", "8d", 0.1979, 0.5521, 0.696]]}}, "measured": ["Measured at an unlisted temperature: a = 5.609 Å, b = 7.669 Å and c = 5.349 Å (Blasco et al., Journal of Solid State Chemistry 179, 898, 2006; COD 1528359). The relaxed volume is 0.1% smaller. In the measured cell, the relaxed fractional coordinates put every atom within 0.07 Å of its measured place."], "notes_on_the_results": {"notes": ["Relaxed GdFeO₃: space group Pnma, 20 atoms in the primitive cell, 11.50 Å³ per atom, 7.54 g/cm³", "Neighbours: Gd has 8 O at 2.27 to 2.69 Å [1 more O at 3.18 Å]. Fe has 6 O (2 at 2.00, 2 at 2.01 and 2 at 2.04 Å) [FeO₆ octahedron]. O1 has 2 Fe at 2.00 Å (146° apart) and 2 Gd at 2.27 and 2.34 Å. O2 has 2 Fe at 2.01 and 2.04 Å (146° apart) and 3 Gd (1 at 2.31, 1 at 2.52 and 1 at 2.69 Å). The shortest Gd–Fe distance is 3.10 Å, Gd–Gd 3.75 Å and Fe–Fe 3.83 Å.", "Formation energy: −2.381 eV per atom, from hcp Gd (space group P6_3/mmc, antiferromagnetic in revPBE+D3, unlike the real metal), ferromagnetic bcc Fe (space group Im-3m) and O₂ molecules.", "Magnetism: undecided, since the lowest states are too close to rank with confidence. One has a net moment of 3.5 μB per formula unit, and the results here are for another, which is antiferromagnetic, with no net moment. Fe spins are opposed in all of the Fe–Fe pairs at 3.83 Å and in all at 3.88 Å. Gd spins are opposed in all of the Gd–Gd pairs at 3.75 Å and in all at 3.91 Å. The spins form (011) layers 1.0 to 1.2 Å apart, two up and two down. The pairs of Fe spins that O bridges at over 140° are Fe–O–Fe at 3.83 Å (146°) and 3.88 Å (146°), all opposed. The moments within atomic spheres, whose radii are about 0.4 of each atom's shortest bond and so grow with it, are Gd ±6.78, Fe ±3.55 μB.", "This is the lowest state found from 50 collinear starts. On one structure close to the final one, rougher runs with fewer k-points give the states these energies in meV per Gd or Fe atom, by the share of pairs that are opposed: this order (all of Fe–Fe at 3.83 Å, all at 3.88 Å, all of Gd–Gd at 3.75 Å and half of Fe–Gd at 3.10 Å), −126; all of Fe–Fe at 3.83 Å, all at 3.88 Å, none of Gd–Gd at 3.75 Å and half of Fe–Gd at 3.10 Å, −125; none of Fe–Fe at 3.83 Å, all at 3.88 Å, all of Gd–Gd at 3.75 Å and all of Fe–Gd at 3.10 Å, −78; Fe opposed to Gd (none of Fe–Fe at 3.83 Å, none at 3.88 Å, none of Gd–Gd at 3.75 Å and all of Fe–Gd at 3.10 Å), −12.2; parallel, 0. With each relaxed and with the full k-points, this state lies 99 meV per Gd or Fe atom below parallel spins. The list leaves out further states, from −75 up. In the list, the states at −78, −12.2 and 0 are metals.", "Band gap (revPBE+D3): 0.67 eV, direct, at the zone-boundary point k = (0, 0.5, 0.5). Here k is in the reciprocal axes of the conventional cell."]}, "run_times": {"this_calculation": ["revPBE+D3 single point, 36 runs (20 atoms, spin-polarised): from 18 s (36 k-points) to 1.7 min (90 k-points, light settings) on 4 vCPUs, summing to 29 min.", "revPBE+D3 single point, 26 runs (spin-polarised): from 13 s to 2.0 min (both of those: 20 atoms, 90 k-points, light settings) on 16 vCPUs, summing to 20 min.", "revPBE+D3 single point (20 atoms, 420 k-points, spin-polarised): 4.0 min on 32 vCPUs (Intel Xeon).", "revPBE+D3 relaxation, 9 runs (20 atoms, spin-polarised): from 91 s (180 k-points, 8 steps) to 5.8 min (200 k-points, 9 steps) on 16 vCPUs, summing to 26 min.", "revPBE+D3 single point with band energies, 2 runs (20 atoms, 180 k-points, spin-polarised): 80 s (bands at 15 k-points) and 2.3 min (bands at 166 k-points) on 16 vCPUs (Intel Xeon).", "s-dftd3, D3 dispersion energies at several volumes (20 atoms): 1 s on 4 vCPUs (AMD EPYC).", "Together these used 17 vCPU-hours."]}}